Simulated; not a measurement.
{"material": "amorphous Si₇₂Ta₁₄Y₁₄ oxynitride with 22% N", "family": "silicate, aluminate and oxynitride glasses", "design": {"Al": 0, "Mg": 0, "Sr": 0, "La": 0, "Y": 14, "Sc": 0, "Ta": 14, "Ti": 0, "nitrogen": 22}, "nominal_atomic_percent": {"Si": 25.7, "Ta": 5.0, "Y": 5.0, "O": 50.16, "N": 14.15}, "method": "A learned potential (a NEP fitted to r²SCAN) cooled 16 melts of about 399 atoms from 4000 K at 7 K/ps in LAMMPS. Anions were kept from pairing in the melts, and any percentage of N in the name is of the anions. The densities and neighbours are the potential's, at 300 K, over the 16 that stayed amorphous. The mean coordination counts the anions around a cation, which lie within 2.1 Å of Si, 2.6 Å of Ta and 3 Å of Y, or 0.1 Å more for nitrogen. The neighbours are counted in the same way. The rest are means over small cells, which the potential quenched faster. r²SCAN in the DFT code relaxed the atoms without spin, in a cell whose volume the potential had set, and HSE06 was run on the result. A gap lies between a cell's highest filled and lowest empty levels at Γ, so tail and defect states count. The formation energy is from the elements' crystals and O₂ and N₂ molecules, with no correction. The quench is many orders of magnitude faster than any real melt's, and the glass has no hydrogen or pores, so a deposited film may be denser or lighter. This composition may crystallise, unmix or lose nitrogen when it is really melted.", "check_against_measurements": {"summary": "This method's density was compared with 56 measurements on bulk silicate, aluminate and oxynitride glasses, of which 23 were new after the potential's last refit. It was 4% low on average and 11% low at worst, in the only glass with Ta, and a change between two glasses was off by 3.7% (root mean square). Only one glass had Ti, and every one with nitrogen also had Mg, Sr, Sc, Y or La. The number density is the same quantity over the known mean mass, so it has the same errors. No deposited film was compared, and nor was any gap, formation energy or coordination number.", "properties": {"density": {"bar": "met", "least_change_taken_as_resolved": "8%"}, "number density": {"bar": "met", "least_change_taken_as_resolved": "8%"}}}, "density_g_per_cm3": {"mean": 3.686, "standard_error": 0.016}, "atoms_per_nm3": {"mean": 72.276, "standard_error": 0.316}, "mean_coordination": {"mean": 4.476, "standard_error": 0.013}, "formation_energy_ev_per_atom": {"mean": -2.542, "standard_error": 0.014}, "r2scan_gap_ev": {"mean": 2.85, "standard_error": 0.063}, "hse06_gap_ev": {"mean": 3.832, "standard_error": 0.063}, "each_glass_density_g_per_cm3": [3.683, 3.564, 3.688, 3.61, 3.744, 3.678, 3.58, 3.671, 3.696, 3.698, 3.722, 3.704, 3.836, 3.709, 3.74, 3.659], "neighbours": {"Si": {"O": {"number": 2.883, "distance_angstrom": 1.638}, "N": {"number": 1.123, "distance_angstrom": 1.723}}, "Ta": {"O": {"number": 3.505, "distance_angstrom": 1.993}, "N": {"number": 1.655, "distance_angstrom": 2.016}}, "Y": {"O": {"number": 5.0, "distance_angstrom": 2.376}, "N": {"number": 1.204, "distance_angstrom": 2.463}}}, "small_cells": {"asked": 6, "relaxed": 6, "with_hse06": 6, "whose_relaxation_ended_early": 0, "with_crystalline_order": 0}, "run_times": ["a learned potential's quench at 7 K/ps in LAMMPS, 4 melts to a run, 4 runs (398 atoms): 3,208 to 3,601 s each on 4 vCPUs (Intel Xeon).", "a learned potential's quench of 6 small cells in LAMMPS (81 atoms): 176 s on 4 vCPUs (Intel Xeon).", "r²SCAN relaxation, 6 runs (79 to 81 atoms): 52 to 84 s each on 16 vCPUs (AMD EPYC).", "r²SCAN single point, 6 runs (79 to 81 atoms): 6 to 10 s each on 16 vCPUs (AMD EPYC, Intel Xeon).", "HSE06 single point, 6 runs (79 to 81 atoms): 20 to 25 s each on 16 vCPUs (AMD EPYC)."]}